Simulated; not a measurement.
{"formula": "MgSe2O7", "space_group": "P-1", "property": "band gap under pressure", "method": {"name": "r²SCAN, from cells of slightly less and more volume with the shape and atoms relaxed, at 0 K", "program": "dft", "known_error": "In our tests of r²SCAN on nine mostly stiff crystals without moments, the gap's dE/d ln V was on average 1.0 eV from the measured one and its dE/dP 7 meV per GPa, though a soft crystal's error per GPa can be many times that."}, "notes": ["The remaining notes are on the crystal's structure and ground state.", "The gap in r²SCAN is typically 20 to 30% too narrow, by our tests."], "structure": {"cell": {"a": 5.083, "b": 7.371, "c": 8.407, "alpha": 92.03, "beta": 93.56, "gamma": 106.75}, "sites": [["Mg", "1a", 0, 0, 0], ["Mg", "1h", 0.5, 0.5, 0.5], ["Se", "2i", 0.0346, 0.6481, 0.2687], ["Se", "2i", 0.3753, 0.7555, 0.8112], ["O", "2i", 0.1179, 0.8316, 0.1636], ["O", "2i", 0.1318, 0.3302, 0.5775], ["O", "2i", 0.1567, 0.876, 0.8171], ["O", "2i", 0.2, 0.5211, 0.8691], ["O", "2i", 0.2925, 0.5649, 0.3031], ["O", "2i", 0.3801, 0.193, 0.0484], ["O", "2i", 0.4604, 0.7313, 0.6313]], "relaxed_in": "r²SCAN", "starting_structure": "a guess, made by putting other elements into another crystal's structure, and relaxing or resizing it with learned potentials"}, "values": {"gap_slope_with_pressure_meV_per_GPa": 91.4, "gap_slope_with_log_volume_eV": -2.17, "least_direct_gap_slope_with_log_volume_eV": -2.17, "hydrostatic_bulk_modulus_GPa": 23.8}, "ground_state": {"method": "r²SCAN", "program": "dft", "energy_above_hull_meV_per_atom": 17, "band_gap_eV": 3.96, "magnetic_order": "none"}, "notes_on_the_results": {"notes": ["With 2% less and more volume (steps of 0.02 in ln V), and the shape and atoms relaxed, the pressure changes by +0.48 and −0.47 GPa, which is a bulk modulus of 23.8 GPa. Each 1% of volume changes a by 0.24%, b by 0.11% and c by 0.41%, and the angles too.", "The r²SCAN gap changes by +44 meV when squeezed and by −42 meV when stretched, so dE/d ln V is −2.17 eV and dE/dP is 91.4 meV per GPa.", "The gap stays direct, so the least direct gap has nearly the same slope."]}, "run_times": {"this_property": ["r²SCAN relaxation in a fixed cell, 11 runs (20 atoms, 150 k-points): from 30 s (4 steps) to 55 s (5 steps) on 16 vCPUs (AMD EPYC), summing to 8.1 min.", "r²SCAN single point with band energies, 3 runs (20 atoms, bands at 82 k-points): from 9 s (36 k-points) to 12 s (32 k-points) on 16 vCPUs (AMD EPYC), summing to 32 s.", "Together these used 2.3 vCPU-hours."]}}